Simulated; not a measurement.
{"formula": "Sc2Al", "space_group": "P6_3/mmc", "property": "relaxed structure and ground state", "method": {"name": "r²SCAN", "program": "VASP 6.6.1", "in_general": "The crystal is relaxed with density functional theory in VASP, a plane-wave PAW code, using r²SCAN, a meta-GGA functional, with spin. DFT starts from a learned potential's guess (PET-MAD or PET-OMat) where that lies near the starting structure, and from the starting structure too where the guess goes far. A few collinear magnetic orders are tried wherever a moment survives, and the relaxation keeps the starting symmetry unless such an order lowers it. All this is at 0 K, for perfectly ordered crystals, without zero-point energy, spin–orbit coupling, a Hubbard U or long-range dispersion forces. VASP gives the energies, forces and stresses, and our own optimiser moves the atoms and the cell, with the stress corrected for the finite cutoff."}, "structure": {"cell": {"a": 4.889, "c": 6.165}, "sites": [["Sc", "2a", 0, 0, 0], ["Sc", "2c", "1/3", "2/3", 0.25], ["Al", "2d", "1/3", "2/3", 0.75]], "relaxed_in": "r²SCAN", "starting_structure": "a calculated one from the Materials Project", "before_relaxation": {"space_group": "P6_3/mmc", "cell": {"a": 4.893, "c": 6.161}, "sites": [["Sc", "2a", 0, 0, 0], ["Sc", "2c", "1/3", "2/3", 0.25], ["Al", "2d", "1/3", "2/3", 0.75]]}}, "values": {"volume_Å3_per_atom": 21.27, "density_g_per_cm3": 3.04, "formation_energy_eV_per_atom": -0.373, "cohesive_energy_eV_per_atom": 4.25, "band_gap_eV": 0.0, "magnetic_order": "ferromagnetic", "net_spin_moment_μB_per_formula_unit": 0.76, "largest_atomic_spin_moment_μB": 0.31}, "notes_on_the_results": {"notes": ["Relaxed Sc₂Al: space group P6_3/mmc, 6 atoms in the primitive cell, 21.27 Å³ per atom, 3.04 g/cm³", "Neighbours: Sc1 has 8 Sc (2 at 3.08 and 6 at 3.22 Å) and 6 Al at 3.22 Å. Sc2 has 5 Al (3 at 2.82 and 2 at 3.08 Å) and 6 Sc at 3.22 Å. Al has 11 Sc (3 at 2.82, 2 at 3.08 and 6 at 3.22 Å).", "Formation energy: −0.373 eV per atom, from hcp Sc (space group P6_3/mmc, ferromagnetic in r²SCAN, unlike the real metal; the moments lower it by about 40 meV per atom) and fcc Al (space group Fm-3m).", "Cohesive energy: 4.25 eV per atom, from free atoms. The elements' own are Sc 4.02, Al 3.60.", "Magnetism: ferromagnetic, with a net moment of 0.76 μB per formula unit (μ₀M = 0.139 T). The moments within atomic spheres, whose radii are about 0.4 of each atom's shortest bond and so grow with it, are Sc1 0.31, Sc2 0.18, Al −0.04 μB. DFT often gives a metal weak moments that the real one lacks, so these may not be real.", "This is the lowest state found from nine collinear starts. On the structure relaxed from parallel spins, rougher runs with fewer k-points give the states these energies in meV per Sc, by the share of Sc1–Sc1 pairs that are opposed: parallel, 0; 1/3 at 4.89 Å (0.3 μB on only half of the Sc), +3.5; no moments, +7.6; 2/3 at 4.89 Å (0.2 μB on only half of the Sc), +8.2. With the full k-points, and relaxed only where that promised a gain, the best other state of short period lies 5.0 meV per Sc higher. An order that turns over less often, as with two layers up and two down, or unevenly, as with one spin in four, lies closer to parallel spins, at +3.5 meV per Sc in the rougher runs, but isn't counted as the best other state.", "Band gap (r²SCAN): none, so it is a metal. The density of states at the Fermi level, averaged over about 0.1 eV, is 0.90 per eV per atom. Its spin polarisation is 52%, in favour of the majority spin."]}, "run_times": {"this_calculation": ["VASP, r²SCAN single point, 24 runs: from 64 s (6 atoms, 245 k-points, light settings) to 19 min (12 atoms, 120 k-points, spin-polarised, light settings) on 4 vCPUs (AMD EPYC), summing to 2.3 h.", "VASP, r²SCAN single point, 4 runs (spin-polarised): from 9.4 min (12 atoms, 224 k-points) to 34 min (24 atoms, 112 k-points) on 16 vCPUs, summing to 66 min.", "The learned potential PET-OMat, finite-difference Hessian to precondition DFT's relaxation, 4 runs: from 9 s (6 atoms) to 10 s (12 atoms) on 4 vCPUs, summing to 39 s.", "VASP, r²SCAN relaxation (6 atoms, 180 k-points, 3 steps): 3.7 min on 4 vCPUs (AMD EPYC).", "VASP, r²SCAN relaxation, 4 runs (3 steps): from 4.5 min (6 atoms, 448 k-points) to 35 min (12 atoms, 224 k-points, spin-polarised) on 16 vCPUs, summing to 68 min.", "VASP, r²SCAN single point with band energies (6 atoms, 448 k-points, bands at 104 k-points, spin-polarised): 7.5 min on 16 vCPUs (AMD EPYC).", "Together these used 47 vCPU-hours."]}}